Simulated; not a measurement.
{"formula": "BaSrTiO4", "space_group": "I4mm", "property": "second-order optical susceptibility", "method": {"name": "r²SCAN perturbation theory to third order, for the electrons at low frequency with the ions held", "program": "The DFT code, with our own scripts for the figures over directions", "known_error": "In our tests on 17 crystals with gaps over 1.5 eV in r²SCAN, a main entry was typically 15% from the one measured with infrared light and at worst 3 times it, in NaNO₂, and small entries were far rougher."}, "notes": ["The response has local fields but no excitons, and keeps r²SCAN's own gap, which is about 2.3 eV on its k-mesh, though a mesh can miss the band edges.", "d is half of χ⁽²⁾, in Voigt's notation with x, y and z along a, b and c. Symmetry, and Kleinman's at low frequency, gives the entries that aren't listed, and all change sign in the inverted crystal.", "A powder's d is Kurtz and Perry's root mean square over orientations, which ignores phase matching. The largest d is a size, without its sign.", "Miller's ratio is the powder's d over the cube of the mean linear susceptibility.", "The remaining notes are on the crystal's structure and ground state.", "The gap in r²SCAN is typically 20 to 30% too narrow, by our tests."], "caution": "Some of these results are doubtful; see the notes after them.", "values": {"powder_d_pm_per_V": 0.58, "largest_d_with_pump_and_harmonic_polarised_alike_pm_per_V": 1.42, "light_polarised_for_that_d": "along c", "d_pm_per_V": {"d33": -1.42, "d31": 0.1}, "refractive_indices_for_light_polarised": {"across c": 2.175, "along c": 2.125}, "miller_ratio_pm_per_V": 0.012}, "structure": {"cell": {"a": 3.95, "c": 13}, "sites": [["Ba", "2a", 0, 0, 0], ["Sr", "2a", 0, 0, 0.2888], ["Ti", "2a", 0, 0, 0.6498], ["O", "2a", 0, 0, 0.4952], ["O", "2a", 0, 0, 0.8003], ["O", "4b", 0, 0.5, 0.1524]], "relaxed_in": "r²SCAN", "starting_structure": "a calculated one from the Alexandria database"}, "ground_state": {"method": "r²SCAN", "program": "dft", "energy_above_hull_meV_per_atom": 24, "magnetic_order": "none"}, "notes_on_the_results": {"notes": ["A polar vibration, at 47 cm⁻¹, is too near zero to tell whether the crystal would distort."]}, "run_times": {"this_property": ["r²SCAN DFPT Raman tensors and χ⁽²⁾ with their ground state (7 atoms, 6×6×6 k-mesh, further k-points of its own for the field's response): 35 s on 16 vCPUs (AMD EPYC)."]}}